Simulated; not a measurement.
{"material": "amorphous SiO₂/largely crystalline HfO₂ with an oxide layer of 75% Ga and 25% Sn", "family": "dipole layers between amorphous silica and largely crystalline hafnia", "design": {"dopant": "Ga", "codopant": "Sn", "share": 25}, "added_cations_1e14_per_cm2": {"Ga": 5.44, "Sn": 1.81}, "method": "Learned potentials made this structure. NEP89 quenched the two films, and PET-MAD relaxed them, and then, with every mass set to 25 u, melted the middle of the stack at 5000 K, held it at 3200 K for 4.5 ps, cooled it to 1400 K in 9 ps and then to 100 K, and relaxed it. r²SCAN at 500 eV (PAW, Γ point, dipole correction) then relaxed it for up to 12 steps, towards 0.12 eV/Å. Atoms tagged 0 stayed where the potentials put them, and those tagged 2 moved as one body. The undoped stacks' and crystalline oxides' values were calculated beforehand in the DFT code, with the same PAW files. A threshold shift is the vacuum step of a blank, which is the same stack with a layer of HfO₂, less this stack's.", "check_against_measurements": "This method missed its check: for six elements, differences between mean shifts were 0.32 V off, where 0.25 was allowed and predicting no change gives 0.44. That supports a large change's direction, and not its size. The other quantities are unchecked. No measured shift was compared for Ga. No measured shift was compared for Sn.", "limits": "There is no silicon channel, gate metal or fixed charge, and the layer was put at the interface by hand. The potentials have no explicit long-range electrostatics. PET-MAD's energies favour large dipoles more than r²SCAN's do, so it probably exaggerates differences between layers. The slab's free faces can set its gap. The melt's height is fixed by an assumed volume for each oxide, which the added thickness mostly repeats.", "note": "This is one small glass. Its step scatters from glass to glass by 0.6 to 1.2 V, depending on the layer, so only the mean of many is a prediction. A state's shares are as the DFT code divides it among the atoms, and another division would give other shares.", "zero_of_the_shifts": "The blank only adds HfO₂ to HfO₂, which should shift nothing, yet its vacuum step lies 0.26 ± 0.05 V from that of the stack with no layer, for an unknown cause. So the zero of these shifts is unsure by about that much, and those from the blank were mostly more negative than the measured ones.", "threshold_shift_of_all_cells_V": {"mean": 0.078, "standard_error": 0.067, "cells": 119, "mean_from_the_stack_with_no_layer": 0.344}, "r2SCAN": {"vacuum_step_hafnia_less_silica_eV": -1.461, "slab_gap_eV": 2.789, "highest_filled_state_shares": {"O": 0.95, "Si": 0.0, "Hf": 0.05, "Sn": 0.0, "Ga": 0.0}, "lowest_empty_state_shares": {"O": 0.58, "Si": 0.04, "Hf": 0.04, "Sn": 0.25, "Ga": 0.1}, "threshold_shift_V": 0.727, "largest_force_left_eV_per_angstrom": 0.112, "dopants": {"Ga": {"effective_coordination_number": 3.89, "oxygen_bond_angstrom": 1.854, "share_of_its_oxygens_on_Si": 0.64, "share_of_its_oxygens_on_Hf": 0.36}, "Sn": {"effective_coordination_number": 4.16, "oxygen_bond_angstrom": 1.987, "share_of_its_oxygens_on_Si": 0.56, "share_of_its_oxygens_on_Hf": 0.33}}, "Si_O_Si_bridges": 38, "oxygens_on_one_Si": 20, "O_O_bonds": 0}, "structure_from_the_learned_potentials": {"cell_angstrom": [10.5, 10.5, 29.0], "elements": "O O Si O O O O O O O Si O O O Si Si O O Si Si O O Si Si O O Si O Si Si O Si Si Si Si Si O Si Si O Si O Si O O O O O Si O O O O O O Si O O O O O O O Si O O Si O O O O O O Hf Hf Hf O O O Hf O O O O O Hf O O O Hf Hf Hf O O O Hf O O O O O Hf O O O O O O O Hf O O O O Hf O Hf O O Hf Hf O O O Hf O O O O O Hf O Hf Hf Hf Hf O Hf O O O Hf O Hf O Sn Ga O O O Ga O Ga O Ga Ga O O O O O O O Ga Sn", "tags": "101000101101001011110110100000111000111111111010111100001000001000010111221122212111221111121222212112122121221211111212211122222221111211122221111111111111111111111", "positions_angstrom": [[8.958, 8.941, 10.155], [10.096, 2.97, 6.184], [3.32, 8.869, 13.632], [10.276, 7.886, 8.307], [8.275, 9.634, 7.664], [0.673, 5.413, 7.426], [8.304, 4.928, 10.523], [6.567, 9.819, 5.519], [1.128, 6.248, 9.823], [3.223, 1.097, 13.721], [7.968, 6.648, 6.533], [8.963, 1.613, 13.572], [10.433, 0.871, 7.729], [6.603, 4.826, 8.525], [8.358, 8.546, 14.795], [10.237, 1.318, 6.174], [3.557, 3.645, 13.249], [0.92, 3.492, 15.593], [10.198, 1.675, 12.303], [2.238, 5.564, 10.766], [8.426, 7.992, 5.677], [3.4, 1.997, 11.251], [7.259, 1.699, 13.163], [3.906, 7.888, 8.083], [3.48, 6.588, 10.965], [9.047, 0.356, 5.55], [1.273, 0.52, 8.56], [5.052, 3.951, 6.703], [8.095, 9.594, 6.051], [8.754, 8.41, 8.616], [7.172, 3.204, 12.58], [4.1, 8.084, 11.015], [3.108, 2.656, 9.793], [2.573, 0.771, 6.02], [4.541, 2.48, 7.154], [5.128, 10.182, 6.184], [3.234, 9.078, 12.015], [1.066, 2.176, 16.529], [10.4, 9.358, 10.886], [9.813, 9.245, 15.107], [6.797, 4.38, 10.059], [5.631, 8.062, 11.513], [2.786, 2.271, 12.735], [2.753, 4.207, 10.051], [1.502, 5.355, 12.187], [2.347, 10.496, 7.455], [6.925, 0.396, 12.302], [4.578, 6.407, 7.934], [8.897, 3.467, 10.018], [9.744, 2.662, 11.128], [5.575, 4.702, 11.074], [7.384, 2.826, 9.872], [7.896, 7.128, 8.102], [5.435, 1.147, 6.866], [3.135, 2.264, 6.358], [9.962, 4.317, 7.146], [10.142, 0.146, 11.859], [4.354, 2.448, 8.761], [2.32, 7.533, 7.844], [6.473, 6.124, 6.176], [8.878, 5.3, 6.423], [1.109, 0.936, 5.339], [4.044, 8.635, 9.505], [0.96, 6.769, 8.32], [9.624, 3.639, 8.593], [4.681, 8.892, 7.069], [5.628, 5.337, 7.327], [1.806, 1.897, 9.216], [3.78, 10.468, 5.26], [0.452, 8.192, 11.841], [1.14, 2.225, 12.782], [0.932, 9.942, 9.738], [5.856, 5.678, 21.729], [7.111, 2.176, 23.311], [8.778, 3.664, 17.59], [6.008, 2.095, 19.666], [8.58, 5.68, 21.916], [5.857, 2.177, 21.729], [5.819, 0.428, 23.685], [6.707, 5.765, 16.416], [5.818, 7.433, 23.685], [3.138, 7.195, 13.666], [2.472, 1.805, 17.128], [10.312, 5.275, 17.636], [0.564, 3.929, 23.677], [9.696, 7.429, 22.204], [5.1, 5.868, 17.835], [9.932, 3.914, 20.035], [7.48, 5.138, 18.241], [5.966, 9.213, 16.365], [8.632, 0.496, 18.473], [7.114, 9.175, 23.311], [7.845, 2.469, 18.875], [3.332, 2.179, 21.925], [5.86, 9.174, 21.727], [9.694, 3.929, 22.203], [0.565, 0.428, 23.678], [4.638, 0.164, 16.261], [8.581, 9.178, 21.917], [5.231, 3.94, 20.115], [4.938, 1.97, 18.085], [4.444, 7.431, 22.215], [4.784, 9.084, 18.167], [8.261, 7.427, 23.734], [3.006, 3.929, 23.737], [1.935, 7.148, 19.075], [5.818, 3.931, 23.686], [1.961, 4.105, 19.544], [8.259, 3.929, 23.729], [1.856, 9.178, 23.31], [1.999, 0.552, 19.498], [0.564, 7.428, 23.678], [0.518, 0.9, 15.652], [7.656, 7.489, 15.862], [6.066, 5.784, 19.64], [7.472, 9.956, 15.1], [1.032, 2.414, 19.711], [0.607, 5.673, 21.721], [4.569, 7.304, 19.978], [1.858, 5.676, 23.309], [7.113, 5.679, 23.31], [10.142, 7.499, 20.055], [10.213, 9.696, 17.779], [6.14, 1.88, 14.348], [9.695, 0.43, 22.205], [3.329, 9.181, 21.925], [3.005, 0.429, 23.74], [3.33, 5.68, 21.923], [0.604, 2.177, 21.723], [8.261, 0.427, 23.732], [4.445, 0.43, 22.216], [9.982, 0.392, 20.035], [0.771, 9.202, 19.408], [3.632, 7.358, 18.068], [6.21, 9.125, 19.69], [4.446, 3.931, 22.214], [7.951, 4.351, 15.904], [3.64, 0.496, 18.188], [7.177, 7.444, 19.768], [0.606, 9.174, 21.723], [8.577, 2.178, 21.916], [1.858, 2.178, 23.309], [3.004, 7.429, 23.738], [0.59, 5.662, 19.608], [4.927, 9.387, 13.975], [0.863, 5.415, 15.97], [9.148, 0.623, 15.28], [7.259, 0.326, 19.976], [5.42, 5.259, 14.651], [2.695, 6.059, 16.403], [1.012, 6.904, 12.963], [7.273, 9.578, 17.831], [4.723, 0.784, 14.583], [7.944, 8.185, 13.296], [6.524, 9.14, 12.613], [1.045, 9.598, 16.123], [2.195, 9.304, 14.67], [4.899, 7.533, 16.073], [0.224, 6.6, 14.582], [4.679, 0.389, 20.08], [0.078, 2.417, 17.861], [2.252, 9.181, 17.541], [8.507, 1.589, 16.667], [3.934, 6.331, 15.04], [5.46, 4.105, 12.963]]}, "structure_after_r2SCAN": {"cell_angstrom": [10.5, 10.5, 29.0], "elements": "O O Si O O O O O O O Si O O O Si Si O O Si Si O O Si Si O O Si O Si Si O Si Si Si Si Si O Si Si O Si O Si O O O O O Si O O O O O O Si O O O O O O O Si O O Si O O O O O O Hf Hf Hf O O O Hf O O O O O Hf O O O Hf Hf Hf O O O Hf O O O O O Hf O O O O O O O Hf O O O O Hf O Hf O O Hf Hf O O O Hf O O O O O Hf O Hf Hf Hf Hf O Hf O O O Hf O Hf O Sn Ga O O O Ga O Ga O Ga Ga O O O O O O O Ga Sn", "tags": "101000101101001011110110100000111000111111111010111100001000001000010111221122212111221111121222212112122121221211111212211122222221111211122221111111111111111111111", "positions_angstrom": [[8.954, 8.967, 10.147], [10.096, 2.97, 6.184], [3.627, 8.645, 13.585], [10.276, 7.886, 8.307], [8.275, 9.634, 7.664], [0.673, 5.413, 7.426], [8.333, 4.924, 10.503], [6.567, 9.819, 5.519], [1.18, 6.238, 9.82], [3.332, 1.072, 13.767], [7.968, 6.648, 6.533], [9.186, 1.594, 13.532], [10.433, 0.871, 7.729], [6.603, 4.826, 8.525], [8.634, 8.552, 14.611], [10.237, 1.318, 6.174], [3.729, 3.605, 13.271], [1.296, 3.401, 15.526], [10.361, 1.694, 12.242], [2.329, 5.554, 10.727], [8.426, 7.992, 5.677], [3.517, 1.96, 11.265], [7.487, 1.655, 13.093], [3.906, 7.888, 8.083], [3.618, 6.517, 10.835], [9.047, 0.356, 5.55], [1.273, 0.52, 8.56], [5.052, 3.951, 6.703], [8.095, 9.594, 6.051], [8.754, 8.41, 8.616], [7.46, 3.182, 12.575], [4.221, 8.014, 10.957], [3.141, 2.613, 9.824], [2.573, 0.771, 6.02], [4.541, 2.48, 7.154], [5.128, 10.182, 6.184], [3.329, 8.92, 12.006], [1.512, 2.068, 16.434], [10.419, 9.365, 10.837], [10.106, 9.204, 14.916], [6.829, 4.355, 10.053], [5.776, 8.041, 11.379], [2.933, 2.245, 12.764], [2.762, 4.154, 10.068], [1.625, 5.381, 12.178], [2.347, 10.496, 7.455], [7.178, 0.363, 12.214], [4.578, 6.407, 7.934], [8.934, 3.462, 10.025], [9.852, 2.682, 11.094], [5.648, 4.576, 11.134], [7.433, 2.807, 9.865], [7.896, 7.128, 8.102], [5.435, 1.147, 6.866], [3.135, 2.264, 6.358], [9.962, 4.317, 7.146], [10.29, 0.166, 11.804], [4.354, 2.448, 8.761], [2.32, 7.533, 7.844], [6.473, 6.124, 6.176], [8.878, 5.3, 6.423], [1.109, 0.936, 5.339], [4.069, 8.648, 9.488], [0.96, 6.769, 8.32], [9.624, 3.639, 8.593], [4.681, 8.892, 7.069], [5.628, 5.337, 7.327], [1.822, 1.854, 9.281], [3.78, 10.468, 5.26], [0.43, 8.179, 11.79], [1.288, 2.242, 12.748], [0.952, 9.887, 9.68], [6.43, 5.594, 21.63], [7.685, 2.092, 23.212], [9.264, 3.586, 17.446], [6.533, 2.016, 19.557], [9.154, 5.596, 21.817], [6.431, 2.093, 21.63], [6.393, 0.343, 23.587], [7.176, 5.674, 16.293], [6.392, 7.349, 23.586], [3.719, 7.012, 13.592], [2.929, 1.73, 17.034], [10.8, 5.178, 17.556], [1.138, 3.845, 23.578], [10.27, 7.344, 22.105], [5.585, 5.8, 17.72], [10.476, 3.828, 19.953], [7.959, 5.036, 18.108], [6.406, 9.152, 16.302], [9.153, 0.435, 18.364], [7.687, 9.091, 23.212], [8.363, 2.393, 18.759], [3.906, 2.095, 21.826], [6.434, 9.089, 21.628], [10.268, 3.844, 22.104], [1.139, 0.344, 23.579], [5.029, 0.059, 16.151], [9.155, 9.093, 21.818], [5.76, 3.854, 20.006], [5.482, 1.866, 17.957], [5.018, 7.347, 22.116], [5.294, 9.029, 18.108], [8.835, 7.342, 23.635], [3.58, 3.844, 23.638], [2.449, 7.057, 19.001], [6.392, 3.847, 23.587], [2.485, 4.0, 19.423], [8.833, 3.844, 23.63], [2.43, 9.093, 23.212], [2.525, 0.477, 19.417], [1.138, 7.344, 23.579], [0.956, 0.792, 15.56], [7.981, 7.474, 15.695], [6.571, 5.703, 19.522], [7.76, 9.959, 14.949], [1.545, 2.318, 19.603], [1.181, 5.588, 21.622], [5.098, 7.223, 19.885], [2.432, 5.592, 23.21], [7.687, 5.594, 23.211], [10.679, 7.416, 19.961], [10.731, 9.569, 17.648], [6.216, 1.872, 14.144], [10.268, 0.345, 22.106], [3.903, 9.097, 21.826], [3.579, 0.345, 23.641], [3.904, 5.596, 21.824], [1.178, 2.092, 21.624], [8.834, 0.343, 23.633], [5.019, 0.345, 22.117], [10.518, 0.278, 19.916], [1.301, 9.098, 19.321], [4.134, 7.303, 17.992], [6.757, 9.054, 19.591], [5.02, 3.847, 22.115], [8.466, 4.318, 15.766], [4.147, 0.428, 18.096], [7.698, 7.359, 19.636], [1.18, 9.09, 21.624], [9.151, 2.094, 21.818], [2.432, 2.094, 23.21], [3.578, 7.344, 23.639], [1.123, 5.559, 19.515], [5.17, 9.35, 13.806], [1.283, 5.335, 15.853], [9.56, 0.544, 15.144], [7.818, 0.257, 19.88], [5.821, 5.091, 14.669], [3.089, 5.971, 16.344], [0.878, 6.847, 12.849], [7.78, 9.53, 17.714], [4.893, 0.65, 14.471], [8.155, 8.159, 13.136], [6.725, 9.104, 12.452], [1.467, 9.507, 16.109], [2.53, 9.047, 14.673], [5.276, 7.509, 16.012], [0.452, 6.53, 14.571], [5.223, 0.322, 19.982], [0.53, 2.275, 17.777], [2.764, 9.106, 17.505], [8.963, 1.514, 16.537], [4.38, 6.221, 15.036], [5.672, 3.907, 13.014]]}, "run_times": ["melt and quench of 2 cells with the learned potential PET-MAD, 64 runs (165 atoms): 4,170 to 7,216 s each on 4 vCPUs (AMD EPYC).", "r²SCAN relaxation, 128 runs (165 atoms): 129 to 1,462 s each on 16 vCPUs (AMD EPYC, Intel Xeon).", "HSE06 single point, 4 runs (165 atoms): 573 to 1,313 s each on 16 vCPUs (AMD EPYC, Intel Xeon)."]}